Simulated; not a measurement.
{"formula": "KDy(C2O4)(SO4)·H2O", "space_group": "P2_1/c", "property": "band gap", "method": {"name": "HSE06, without phonons or spin–orbit coupling", "program": "our DFT code", "known_error": "In our tests on crystals other than halides to which it gave 4 to 6 eV, HSE06 missed 14 measured band gaps by 0.4 eV on average, nearly always too narrow, and 28 edges of absorption by as much, either way."}, "notes": ["Real 4f levels can lie within the gap, and absorb light below it.", "The remaining notes are on the crystal's structure and ground state.", "Dy is calculated as trivalent, with its 4f electrons held in the core, so their moment and levels are left out. Its PAW file is pslibrary's, regenerated with an added f projector that was set by agreement with VASP."], "structure": {"cell": {"a": 6.497, "b": 8.448, "c": 14.424, "beta": 112.99}, "sites": [["K", "4e", 0.0375, 0.1515, 0.3027], ["Dy", "4e", 0.3304, 0.244, 0.5858], ["H", "4e", 0.0345, 0.4634, 0.4213], ["H", "4e", 0.2696, 0.0334, 0.9172], ["C", "4e", 0.3659, 0.5332, 0.733], ["C", "4e", 0.4113, 0.0376, 0.7791], ["S", "4e", 0.2636, 0.6655, 0.0274], ["O", "4e", 0.0531, 0.7427, 0.9611], ["O", "4e", 0.1767, 0.093, 0.945], ["O", "4e", 0.2167, 0.0521, 0.1707], ["O", "4e", 0.2466, 0.0069, 0.5034], ["O", "4e", 0.2626, 0.1278, 0.723], ["O", "4e", 0.3024, 0.689, 0.1336], ["O", "4e", 0.3481, 0.6089, 0.804], ["O", "4e", 0.3941, 0.554, 0.3449], ["O", "4e", 0.4502, 0.7364, 0.0073]], "relaxed_in": "r²SCAN+rVV10", "starting_structure": "a measured one from the Crystallography Open Database"}, "values": {"band_gap_eV": 5.06, "gap_type": "direct", "valence_top_at": "Γ", "conduction_bottom_at": "Γ", "least_direct_gap_eV": 5.06}, "ground_state": {"method": "r²SCAN+rVV10", "program": "our DFT code", "energy_above_hull_meV_per_atom": 14, "band_gap_eV": 3.76, "magnetic_order_without_4f_moments": "none"}, "run_times": {"this_property": ["Our DFT code, HSE06 single point with band energies (64 atoms, 12 k-points, bands at 6 k-points): 7.9 min on 32 vCPUs (Intel Xeon)."]}}